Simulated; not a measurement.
{"formula": "Cs3TlCl6", "space_group": "P2_1/c", "property": "relaxed structure and formation energy", "method": {"name": "r²SCAN+rVV10", "program": "dft"}, "notes": ["The values with spin–orbit coupling rest on a further run, with no atom moved. All the others leave it out.", "The hull is built from a list of measured and predicted phases of these elements, in the same method. Most of those were relaxed by a learned potential and then loosely by DFT, which in a few left the potential's cell as it was.", "Without spin–orbit coupling, which lowers free atoms of Tl, Pb, Bi and Po, the cohesive energy is too high.", "A label such as Cs1 counts that element's sites, in the structure's order.", "The formation energy is relative to bcc Cs, hcp Tl and Cl₂ molecules.", "The gap of a halide in r²SCAN+rVV10 is typically 25 to 35% too narrow, by our tests."], "values": {"formation_energy_eV_per_atom": -1.825, "energy_above_hull_meV_per_atom": 41, "cohesive_energy_eV_per_atom": 3.08, "band_gap_eV": 3.09, "gap_is_direct": false, "least_direct_gap_eV": 3.22, "density_g_per_cm3": 3.73, "volume_Å3_per_atom": 36.36, "magnetic_order": "none", "formation_energy_with_spin_orbit_eV_per_atom": -1.816, "band_gap_with_spin_orbit_eV": 3.09, "least_direct_gap_with_spin_orbit_eV": 3.23, "dimensions_of_bonding": 3, "is_polar": false, "nearest_neighbours_Å": {"Tl–Cl": 2.59, "Cs–Cl": 3.29}, "neighbours": {"Cs1": "6 Cl (2 at 3.29, 2 at 3.33 and 2 at 3.35 Å) [CsCl₆ octahedron, angles 84 to 96°]", "Cs2": "8 Cl at 3.42 to 3.90 Å [1 more Cl at 4.37 Å]", "Tl": "6 Cl (2 at 2.59, 2 at 2.60 and 2 at 2.62 Å) [TlCl₆ octahedron]", "Cl1": "1 Tl at 2.59 Å and 3 Cs (1 at 3.29, 1 at 3.44 and 1 at 3.47 Å)", "Cl2": "1 Tl at 2.60 Å and 4 Cs at 3.35 to 3.86 Å", "Cl3": "1 Tl at 2.62 Å and 4 Cs at 3.33 to 3.90 Å"}, "lowest_mixture_of_other_formulas": [{"formula": "Cs2TlCl5", "space_group": "Pnma", "share_of_atoms": 0.8, "formation_energy_eV_per_atom": -1.739, "structure_is_from": "the Materials Project"}, {"formula": "CsCl", "space_group": "Pm-3m", "share_of_atoms": 0.2, "formation_energy_eV_per_atom": -2.341, "structure_is_from": "the Materials Project"}], "energy_above_that_mixture_meV_per_atom": 34}, "structure": {"cell": {"a": 7.572, "b": 8.457, "c": 13.703, "beta": 124.04}, "sites": [["Cs", "2a", 0, 0, 0], ["Cs", "4e", 0.2872, 0.0798, 0.7539], ["Tl", "2d", 0.5, 0, 0.5], ["Cl", "4e", 0.1871, 0.0314, 0.2814], ["Cl", "4e", 0.2509, 0.6559, 0.0401], ["Cl", "4e", 0.4017, 0.2305, 0.053]], "relaxed_in": "r²SCAN+rVV10", "before_relaxation": {"source": "a calculated one from the Alexandria database", "space_group": "P2_1/c", "cell": {"a": 8.083, "b": 8.464, "c": 14.069, "beta": 124.85}, "sites": [["Cs", "2a", 0, 0, 0], ["Cs", "4e", 0.2721, 0.0644, 0.7498], ["Tl", "2d", 0.5, 0, 0.5], ["Cl", "4e", 0.1813, 0.038, 0.285], ["Cl", "4e", 0.2843, 0.6728, 0.0474], ["Cl", "4e", 0.3964, 0.2396, 0.0614]]}}, "notes_on_the_results": {"notes": ["DFT reaches this structure both by itself and after a learned potential has taken the relaxation's first steps. No distortion of lower symmetry was looked for, except any that an order of spins or orbitals brings, so the crystal may be unstable against one.", "The crystal lies 41 meV per atom above another structure of this formula, one built by analogy with a form of Cs₃HoCl₆, in space group Pbcm. That structure has a formation energy of −1.866 eV per atom and 33.7 Å³ per atom, and is listed with 80 atoms in its primitive cell. On its own mesh of k-points, that structure's gap is 2.8 eV in r²SCAN+rVV10.", "No moments survive from a start with parallel spins.", "The band gap is indirect, from the zone-boundary point k = (0, 0.5, 0.5) to Γ. The least direct gap lies at Γ. Here k is in the reciprocal axes of the conventional cell."], "on_the_method": {"known_error": "On compounds with a large volume per atom in our tests, it missed measured formation enthalpies by 0.06 eV per atom and volumes by 1.7% on average. Its competing phases and elements may have used any of our builds. Put on one zero, their energies agreed within 0.13 meV per atom in nine of ten, but about one magnetic run in fifty ended in another state."}}, "run_times": {"relaxation_and_ground_state": ["The learned potential PET-MAD, first guess at the structure, which DFT may not use (20 atoms): 14 s on 4 vCPUs (AMD EPYC).", "r²SCAN+rVV10 single point, 2 runs (20 atoms, spin-polarised): 12 s (12 k-points) and 23 s (18 k-points) on 16 vCPUs (Intel Xeon).", "r²SCAN+rVV10 single point (20 atoms, 12 k-points): 30 s on 4 vCPUs (Intel Xeon).", "r²SCAN+rVV10 relaxation, 5 runs (20 atoms): from 9 s (60 k-points, 2 steps) to 17 s (8 k-points, 6 steps) on 16 vCPUs, summing to 60 s.", "r²SCAN+rVV10 single point with band energies, 3 runs (20 atoms, 18 k-points): from 7 s (bands at 17 k-points) to 45 s (bands at 50 k-points) on 16 vCPUs, summing to 66 s.", "r²SCAN+rVV10+SOC single point with band energies (20 atoms, 12 k-points, bands at 11 k-points): 57 s on 16 vCPUs (Intel Xeon).", "Together these used 61 vCPU-minutes."]}}